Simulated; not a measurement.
{"formula": "BaTe", "space_group": "Fm-3m", "property": "point defect", "of": {"defect": "interstitial Ba"}, "method": {"name": "HSE06 supercell at one k-point, with the atoms held where r²SCAN+rVV10 left them after a search in PBEsol, and corrected for its size", "program": "VASP 6.6.1, with our DFT code for the band gap and the permittivities, and pydefect 0.10.1 for the correction", "known_error": "This sort of defect wasn't checked systematically, but donors' levels deeper than 0.1 eV were 0.3 eV from measured ones on average, and anion vacancies' 0.5 eV."}, "notes": ["Charges from +2 to −2 were calculated, in a supercell of 54 atoms whose images lie 14.9 Å apart. There, at one mean-value k-point, away from Γ, VASP relaxed seven defect structures with PBEsol, and then, with r²SCAN+rVV10, the best at each charge that the defect held. A relaxation stops, often at its first step in the second functional, once it is predicted to gain under 4 meV more in the first or 8 meV in the second, and that gain is counted. One that runs out of steps may have up to 50 meV left. The size correction (after Kumagai and Oba) uses a static permittivity of 11.1.", "Only the nearest neighbours are listed, so longer bonds may be left out.", "The remaining notes are on the crystal's structure and ground state.", "The gap in r²SCAN+rVV10 is typically 20 to 30% too narrow, by our tests.", "With spin–orbit coupling a gap in r²SCAN+rVV10 is usually too narrow, so it needn't be nearer the real one than the gap without."], "caution": "Some of these results are doubtful; see the notes after them.", "values": {"host_band_gap_eV": 2.3, "stable_charges": [2, 1, 0], "transition_levels": [{"charges": "+2/+1", "above_valence_band_eV": null, "below_conduction_band_eV": null}, {"charges": "+1/0", "above_valence_band_eV": null, "below_conduction_band_eV": null}]}, "structure": {"cell": {"a": 7.016}, "sites": [["Ba", "4a", 0, 0, 0], ["Te", "4b", 0.5, 0.5, 0.5]], "relaxed_in": "r²SCAN+rVV10", "starting_structure": "a measured one from the Crystallography Open Database"}, "ground_state": {"method": "r²SCAN+rVV10", "program": "our DFT code", "energy_above_hull_meV_per_atom": 0, "magnetic_order": "none"}, "notes_on_the_results": {"notes": ["VASP then ran HSE06 on four of the defect's structures and on the perfect cell, with the atoms held. Those are the states that were stable in r²SCAN or might become so, and the hybrid hasn't tested any other charge. The valence-band top is the perfect cell's highest level, moved by r²SCAN's step from its k-point to the true top, and the gap of 2.3 eV is HSE06's by our DFT code. These values leave out spin–orbit coupling, which narrows the ground state's gap by 0.26 eV.", "A carrier is widely spread in the hybrid. In so small a cell its exchange with itself and the size correction then make its level too deep, so that isn't settled.", "As the Fermi level rises through the gap, the defect's charge goes from +2 to +1, then 0. (+2/+1) isn't settled, and came out 1.97 eV above the valence-band top and 0.34 eV below the conduction-band bottom. (+1/0) isn't settled, and came out 2.23 eV above the valence-band top and 0.07 eV below the conduction-band bottom. No negative state was found to be stable in the gap (though the crossing (0/−1) lies only 0.19 eV inside the conduction band).", "Counting from the valence-band top, the study from r²SCAN+rVV10's energies, in the same gap, has (+2/+1) at 2.07 eV; (+1/0) not settled.", "At a charge of +2, it has 4 Te at 3.15 Å and 4 Ba at 3.48 Å. At a charge of +1, with one unpaired electron, it has 4 Te at 3.16 Å and 4 Ba at 3.46 Å. At a charge of 0, it has 4 Te at 3.17 Å and 4 Ba at 3.43 Å.", "At a charge of +1 and 0 a carrier has a wide orbital, which in so small a cell gains up to 0.06 eV too much by exchange with itself, so it may be bound that much less."]}, "run_times": {"this_property": ["Our DFT code, r²SCAN single point, 2 runs (2 atoms): 5 s (5×5×5 k-mesh) and 5 s (432 k-points) on 4 vCPUs (AMD EPYC).", "Our DFT code, r²SCAN single point with band energies, 4 runs (2 atoms): from 3 s (5×5×5 k-mesh, bands at 12 k-points) to 5 s (6×6×6 k-mesh, bands at 4 k-points) on 4 vCPUs, summing to 16 s.", "Our DFT code, HSE06 single point with band energies (2 atoms, 5×5×5 k-mesh, bands at 1 k-point): 9 s on 16 vCPUs (AMD EPYC).", "Our DFT code, r²SCAN DFPT Γ-point phonons, permittivity and Born charges with their ground state (2 atoms, 6×6×6 k-mesh, further k-points of its own for the field's response): 11 s on 4 vCPUs (Intel Xeon 6975P-C).", "pydefect, finite-size charge corrections, 12 runs: 2 to 6 s each on 4 vCPUs, summing to 39 s.", "Its runs, timed or not, include those on the perfect crystal, and the semilocal search for the defect's structures."]}}